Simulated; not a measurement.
{"formula": "BiMgF5", "space_group": "C2/c", "property": "refractive index and optical absorption", "method": {"name": "r²SCAN by independent particles, moved to HSE06's gap, without excitons, local fields, phonons or spin–orbit coupling", "program": "dft", "known_error": "In our tests on 54 crystals with direct gaps over 1.2 eV, it missed the refractive index measured below the gap by 3% on average, while Abbe numbers were about a quarter too high, and absorption near the edge was often only half the measured."}, "notes": ["If p, d or f levels of Bi form a band edge, spin–orbit coupling mixes them, which can brighten a weak or forbidden transition, though not one that parity forbids, and can shrink the spread between polarisations.", "The onsets share the error of HSE06's gap. In our tests on 56 compounds of Tl, Pb or Bi, HSE06 without spin–orbit coupling missed the measured gap by 0.5 eV on average, and was usually too wide.", "Coordinates of k are in the reciprocal axes of the conventional cell.", "The remaining notes are on the crystal's structure and ground state.", "Without spin–orbit coupling, the gap in r²SCAN of a compound of Pb, Bi or Po can be far wider than the real one, as it is in PbTe and Bi₂Te₃.", "With spin–orbit coupling a gap in r²SCAN is usually too narrow, so it needn't be nearer the real one than the gap without."], "caution": "Some of these results are doubtful; see the notes after them.", "values": {"refractive_index_at_long_wavelengths": 1.58, "electronic_permittivity": 2.48, "refractive_index_at_589_nm": 1.59, "birefringence_at_long_wavelengths": 0.006, "birefringence_at_589_nm": 0.007, "abbe_number": 46, "onset_of_direct_absorption_at_1_per_μm_eV": 6.67, "onset_above_band_gap_eV": 0.2, "onset_of_direct_absorption_at_10_per_μm_eV": 6.83, "direct_absorption_at_589_nm_per_μm": 0, "efficiency_of_an_ideal_solar_cell_0.5_μm_thick_by_direct_absorption_percent": 0.0}, "structure": {"cell": {"a": 9.099, "b": 6.634, "c": 7.668, "beta": 114.81}, "sites": [["Bi", "4e", 0, 0.4455, 0.25], ["Mg", "4a", 0, 0, 0], ["F", "4e", 0, 0.0831, 0.25], ["F", "8f", 0.002, 0.3018, 0.9577], ["F", "8f", 0.2353, 0.006, 0.6182]], "relaxed_in": "r²SCAN", "starting_structure": "a calculated one from the Alexandria database"}, "ground_state": {"method": "r²SCAN", "program": "dft", "energy_above_hull_meV_per_atom": 61, "magnetic_order": "none"}, "notes_on_the_results": {"notes": ["Every transition is moved up by 0.90 eV, which makes the least direct gap 6.64 eV, as in HSE06. The band gap in HSE06 is 6.46 eV, and without phonons nothing is absorbed between the two.", "The transition across r²SCAN's least direct gap, at the zone-boundary point k = (0.5, 0.5, 0), is forbidden or nearly so: its Kane energy 2|p|²/m is under 0.01 eV. The first transition at that point whose mean Kane energy is 1 eV or more lies 0.22 eV higher.", "Some polarisation reaches 1 per μm at 6.65 eV, and at 6.84 eV all of them do, a spread of 0.19 eV. The first polarisation lies at 4° from c and the last perpendicular to the bc plane, 88° apart.", "Up to 14 eV, the mean ε₂, smoothed, has peaks of 2.4 at 7.1 eV, 4.4 at 8.2 eV and 2.9 at 9.5 eV.", "Spin–orbit coupling, which is left out, narrows the least direct gap by 0.83 eV, and may move the onsets by as much.", "The remaining notes are on the crystal's structure and ground state.", "Learned potentials relaxed some other structures of this formula and put them higher, and DFT didn't calculate them, so one may still be lower."]}, "run_times": {"this_property": ["HSE06 single point with band energies (14 atoms, 30 k-points, bands at 4 k-points): 22 s on 16 vCPUs (AMD EPYC).", "r²SCAN single point with independent-particle optics, 2 runs (14 atoms, 75 k-points): 18 s (1 k-point for the optics, 31 empty bands) and 5.2 min (48 empty bands) on 4 vCPUs (AMD EPYC).", "Together these used 28 vCPU-minutes."]}}